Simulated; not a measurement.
{"formula": "Zn2GaPN4", "space_group": "I-4", "property": "point defect", "of": {"defect": "Mg on Ga's site"}, "method": {"name": "r²SCAN supercell at one k-point, searched from several starting structures in PBEsol, relaxed in VASP, given its energies by single points in our DFT code, corrected for its size, and set against HSE06's band edges", "program": "VASP 6.6.1 for the supercells' structures, with our DFT code for their energies, our DFT code for the band edges and the permittivity, and pydefect 0.10.1 for the correction", "known_error": "Twenty-four acceptors' levels were 0.26 eV from measured ones on average, and mostly too deep, and localised holes were up to 0.8 eV too deep; formation energies were 0.5 eV off for Schottky and Frenkel pairs, nearly all in halides, and a like calculation of neutral oxygen vacancies was 0.8 eV off. All those tests but the oxygen vacancies' had VASP's energies for the supercells, and not our DFT code's. The cells weren't relaxed again in our DFT code, which would usually change the energies only slightly."}, "notes": ["Charges from +1 to −1 were calculated, in a supercell of 80 atoms whose images lie 9.6 Å apart. There, at one mean-value k-point, away from Γ, VASP relaxed six defect structures with PBEsol, and then, with r²SCAN, the best at each charge that the defect held. A relaxation stops, often at its first step in the second functional, once it is predicted to gain under 4 meV more in the first or 8 meV in the second, and that gain is counted. One that runs out of steps may have up to 50 meV left. The size correction (after Kumagai and Oba) uses a static permittivity of 9.9 to 10.0 by axis.", "The remaining notes are on the crystal's structure and ground state.", "The gap in r²SCAN is typically 20 to 30% too narrow, by our tests."], "caution": "Some of these results are doubtful; see the notes after them.", "values": {"host_band_gap_eV": 3.88, "stable_charges": [0, -1], "further_charges_may_be_stable": true, "transition_levels": [{"charges": "0/-1", "above_valence_band_eV": 0.43, "below_conduction_band_eV": 3.45}], "formation_energy_with_fermi_level_at_valence_band_top_eV": {"0": 2.55, "-1": 2.99}, "formation_energy_with_fermi_level_in_mid_gap_eV": 1.05, "growth_for_these_energies": {"chemical_potentials_from_elements_at_0_K_eV": {"Mg": -1.65, "Ga": -0.39}, "in_equilibrium_with": ["elemental Zn", "solid GaN from the Materials Project", "solid Zn₃P₂ from the Materials Project", "solid Mg₂PN₃ from the Materials Project"]}, "unpaired_electrons": {"0": 1, "-1": 0}}, "structure": {"cell": {"a": 4.471, "c": 8.479}, "sites": [["Zn", "2a", 0, 0, 0], ["Zn", "2c", 0, 0.5, 0.25], ["Ga", "2b", 0, 0, 0.5], ["P", "2d", 0, 0.5, 0.75], ["N", "8g", 0.2047, 0.7216, 0.6363]], "relaxed_in": "r²SCAN", "starting_structure": "a calculated one from the Alexandria database"}, "ground_state": {"method": "r²SCAN", "program": "our DFT code", "energy_above_hull_meV_per_atom": 12, "magnetic_order": "none"}, "notes_on_the_results": {"notes": ["Aligned by the mean electrostatic potential, HSE06's valence-band top lies 0.68 eV below r²SCAN's, and its conduction-band bottom 0.31 eV above r²SCAN's, whose gap is 2.89 eV with the supercell's settings. Unless it is said below, a deep level stays put while those edges move, so its depth changes by that edge's shift.", "The formation energies and levels are from single points in our DFT code with r²SCAN, at the same k-point, on the structures that VASP relaxed: the perfect cell's and the defect's at a charge of −1, and also as the trapped hole distorts it. The elements' energies are our DFT code's too, as the chemical potentials are. The structures, the spins, the orbitals that decide which states count and the relaxation that follows a capture are VASP's. So are r²SCAN's own gap and band edges above.", "At the level (0/−1) the hole is localised on a single N (one with 1 Mg, 1 P and 2 Zn neighbours), though it is at the point of spreading. Its energy is taken from the orbital that it empties, in the distorted cell with that orbital filled, since r²SCAN would spread it out, and moves with the valence-band top from r²SCAN to HSE06. In our tests holes that spread this far over their neighbours came out 0.2 to 0.3 eV too deep in a cell of the usual size. It isn't known whether the defect can turn positive, since no starting structure put a second hole into the first one's distortion.", "At a charge of −1, it has 4 N at 2.01 Å, where Ga had 4 N at 1.93 Å. At a charge of 0 the defect has the localised hole. 34% of its orbital is on one N, with 13% on another N nearby. The first N's bond to P, of 1.61 Å, lengthens by 0.04 Å, its 2 bonds to Zn, of 1.98 to 2.01 Å, lengthen by 0.02 Å, and its bond to Mg, of 2.01 Å, lengthens by 0.11 Å.", "By these energies the crystal can't form from N₂ at 1000 K and 1 bar (−1.03 eV for N), so the growth that needs the least of that gas is taken, whether or not it is the best.", "The following capture's numbers are only for information, and aren't settled, since the carrier is loosely trapped, and in GaN such a one's emission came out 0.8 eV too low. At a charge of 0 the defect can capture an electron from the conduction-band bottom, which frees 3.45 eV. The atoms then move, by 1.2 amu^½ Å in mass-weighted distance, and give 0.55 eV to phonons, so the emission peaks at 2.90 eV. Of that relaxation, 0.19 eV is the correction for the cell's size, mostly for the ions' polarisation beyond it. The motion and its forces are only those within the cell. By the forces that set off that motion, the phonons' mean energy is 80 meV, and so the Huang–Rhys factor is 6.9. That makes the band 0.49 eV wide at half its height in the cold, and 0.52 eV at 300 K. The two states' parabolas cross 3.8 eV up, which is the classical barrier to capture without light. Any error in HSE06's gap passes into these energies.", "With the Fermi level less than 0.89 eV below the conduction-band bottom its energy is below zero, so it would form until it had pushed the Fermi level back.", "Only the nearest neighbours are listed, so longer bonds may be left out. HSE06 often makes so wide a gap too narrow, by a few tenths of an eV or, in the widest, by over 2 eV, so levels may lie further from one edge or both than is given, and one just inside the true gap may be missed. The edges' error also passes into the formation energies of charged states, and of those with a shallow or localised carrier.", "The remaining notes are on the crystal's structure and ground state.", "The crystal lies 12 meV per atom above another structure of this formula, one from our own calculations in space group Pc."]}, "run_times": {"this_property": ["Our DFT code, r²SCAN single point, 4 runs: from 6 s (8 atoms, 5×5×5 k-mesh) to 67 s (80 atoms, 1 k-point, charged cell) on 4 vCPUs, summing to 2.9 min.", "Our DFT code, HSE06 single point with band energies (8 atoms, 5×5×5 k-mesh, bands at 3 k-points): 32 s on 16 vCPUs (AMD EPYC).", "Our DFT code, r²SCAN single point with band energies, 2 runs (8 atoms, 245 k-points): 9 s (bands at 4 k-points) and 24 s (bands at 20 k-points) on 4 vCPUs.", "Our DFT code, r²SCAN DFPT Γ-point phonons, permittivity and Born charges with their ground state (8 atoms, 5×5×5 k-mesh, further k-points of its own for the field's response): 9 s on 16 vCPUs (AMD EPYC).", "pydefect, finite-size charge corrections, 9 runs: 2 to 4 s each on 4 vCPUs (AMD EPYC), summing to 22 s.", "Its runs, timed or not, include those on the perfect crystal, and any on an element, but not those behind its hull of competing phases."]}}